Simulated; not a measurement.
{"series": "Capture at the levels of Be_Ga–C_O in β-Ga₂O₃", "what_changes": "the charge", "about": "These values are gathered from the members' own records, and the series may have further members that aren't given here. A pair of members is compared in the methods that have both. The methods disagree on it if two put it in opposite orders, each by more than any stated margin, and it's otherwise too close to tell if one is within that margin. Signs are counted likewise. A percentage is null where the mean size is within the margin. Agreement between methods doesn't show that they're right.", "quantities": [{"quantity": "the level above the valence band, in eV", "methods_and_checks": ["DFT, in supercells of 120 to 224 sites, with the screened hybrid HSE06, r²SCAN with 1/ε∞ of exact exchange (DD-r²SCAN), the middle-range hybrid HISS and plain r²SCAN. Each has its own band edges and its own curves, along the line between the two charges' minima. A small v is a vacancy. HSE06's levels passed their lab check, missing 55 measured ones, mostly in Si, Ge and GaN, by 0.13 eV on average (10% of the gap), while HISS's and r²SCAN's failed it. HSE06's differences within a host missed by 0.14 eV, nearly their own mean size, its only three in oxides were about 0.4 eV too shallow, and no gate oxide or silicon nitride was checked."], "members": [{"member": "(+3/+2)", "note": "It lies on site 1 of Ga's 2 kinds (4 O at a mean 1.84 Å in the crystal) and site 1 of O's 3 kinds (3 Ga at a mean 1.91 Å in the crystal). +2 is never the stable charge. Its own record has further notes. In Be_Ga–C_O(+3), C has left its site. In Be_Ga–C_O(+2), C has left its site.", "HSE06": 3.29, "DD-r²SCAN": 3.94, "HISS": 3.95, "r²SCAN": 2.32}, {"member": "(0/-1)", "note": "It lies on site 1 of Ga's 2 kinds (4 O at a mean 1.84 Å in the crystal) and site 3 of O's 3 kinds (3 Ga at a mean 1.87 Å in the crystal). 0 is never the stable charge. Its own record has further notes.", "HSE06": 3.09, "DD-r²SCAN": 3.96, "HISS": 3.86, "r²SCAN": 2.23}, {"member": "(-1/-2)", "note": "It lies on site 1 of Ga's 2 kinds (4 O at a mean 1.84 Å in the crystal) and site 3 of O's 3 kinds (3 Ga at a mean 1.87 Å in the crystal). Its own record has further notes. It's outside the gap in r²SCAN.", "HSE06": 4.13, "DD-r²SCAN": 4.66, "HISS": 4.73, "r²SCAN": 3.09}], "agreement": {"margin": 0.03, "all methods": {"on_each_member's_sign": {"disagree": 0}, "on_each_pair's_order": {"disagree": 0}}, "DD-r²SCAN against HSE06": {"on_each_member's_sign": {"disagree": 0}, "on_each_pair's_order": {"disagree": 0}, "mean_difference": 0.683, "mean_absolute_difference_as_percent_of_the_mean_size": 19.5, "mean_absolute_difference_in_changes_between_members_as_percent_of_their_mean_size": 32.7}, "HISS against HSE06": {"on_each_member's_sign": {"disagree": 0}, "on_each_pair's_order": {"disagree": 0}, "mean_difference": 0.677, "mean_absolute_difference_as_percent_of_the_mean_size": 19.3, "mean_absolute_difference_in_changes_between_members_as_percent_of_their_mean_size": 16.3}, "r²SCAN against HSE06": {"on_each_member's_sign": {"disagree": 0}, "on_each_pair's_order": {"disagree": 0}, "mean_difference": -0.957, "mean_absolute_difference_as_percent_of_the_mean_size": 27.3, "mean_absolute_difference_in_changes_between_members_as_percent_of_their_mean_size": 17.3}}}, {"quantity": "the mean of the two charges' relaxation energies, in eV", "methods_and_checks": ["DFT, in supercells of 120 to 224 sites, with the screened hybrid HSE06, r²SCAN with 1/ε∞ of exact exchange (DD-r²SCAN), the middle-range hybrid HISS and plain r²SCAN. Each has its own band edges and its own curves, along the line between the two charges' minima. A small v is a vacancy. These missed their lab check: 20 in HSE06, mostly in GaN, were too large by 0.17 eV on average (53% of their mean), as an offset and not a factor, though changes within a host were good to 28%."], "members": [{"member": "(+3/+2)", "note": "It lies on site 1 of Ga's 2 kinds (4 O at a mean 1.84 Å in the crystal) and site 1 of O's 3 kinds (3 Ga at a mean 1.91 Å in the crystal). +2 is never the stable charge. Its own record has further notes. In Be_Ga–C_O(+3), C has left its site. In Be_Ga–C_O(+2), C has left its site. HSE06's, DD-r²SCAN's, HISS's and r²SCAN's rest on an extended curve.", "HSE06": 1.36, "DD-r²SCAN": 1.43, "HISS": 1.46, "r²SCAN": 1.22}, {"member": "(0/-1)", "note": "It lies on site 1 of Ga's 2 kinds (4 O at a mean 1.84 Å in the crystal) and site 3 of O's 3 kinds (3 Ga at a mean 1.87 Å in the crystal). 0 is never the stable charge. Its own record has further notes.", "HSE06": 1.65, "DD-r²SCAN": 1.82, "HISS": 1.85, "r²SCAN": 1.56}, {"member": "(-1/-2)", "note": "It lies on site 1 of Ga's 2 kinds (4 O at a mean 1.84 Å in the crystal) and site 3 of O's 3 kinds (3 Ga at a mean 1.87 Å in the crystal). Its own record has further notes. HSE06's, DD-r²SCAN's, HISS's and r²SCAN's rest on an extended curve."}]}, {"quantity": "the classical barrier to capturing an electron, in eV, where the level is in the gap and the curves give one under 2.5", "methods_and_checks": ["DFT, in supercells of 120 to 224 sites, with the screened hybrid HSE06, r²SCAN with 1/ε∞ of exact exchange (DD-r²SCAN), the middle-range hybrid HISS and plain r²SCAN. Each has its own band edges and its own curves, along the line between the two charges' minima. A small v is a vacancy. These missed their lab check: half of 16 in HSE06 were 0.12 to 2.3 eV where the measured activation energy is under 0.09, so a high one doesn't show that the real capture is slow."], "members": [{"member": "(+3/+2)", "note": "It lies on site 1 of Ga's 2 kinds (4 O at a mean 1.84 Å in the crystal) and site 1 of O's 3 kinds (3 Ga at a mean 1.91 Å in the crystal). +2 is never the stable charge. Its own record has further notes. In Be_Ga–C_O(+3), C has left its site. In Be_Ga–C_O(+2), C has left its site. HSE06's, DD-r²SCAN's, HISS's and r²SCAN's rest on an extended curve.", "HSE06": 0.03, "DD-r²SCAN": 0.01, "HISS": 0.0, "r²SCAN": 0.04}, {"member": "(0/-1)", "note": "It lies on site 1 of Ga's 2 kinds (4 O at a mean 1.84 Å in the crystal) and site 3 of O's 3 kinds (3 Ga at a mean 1.87 Å in the crystal). 0 is never the stable charge. Its own record has further notes.", "HSE06": 0.06, "DD-r²SCAN": 0.01, "HISS": 0.02}, {"member": "(-1/-2)", "note": "It lies on site 1 of Ga's 2 kinds (4 O at a mean 1.84 Å in the crystal) and site 3 of O's 3 kinds (3 Ga at a mean 1.87 Å in the crystal). Its own record has further notes."}]}, {"quantity": "the classical barrier to capturing a hole, in eV, where the level is in the gap and the curves give one under 2.5", "methods_and_checks": ["DFT, in supercells of 120 to 224 sites, with the screened hybrid HSE06, r²SCAN with 1/ε∞ of exact exchange (DD-r²SCAN), the middle-range hybrid HISS and plain r²SCAN. Each has its own band edges and its own curves, along the line between the two charges' minima. A small v is a vacancy. These missed their lab check: half of 16 in HSE06 were 0.12 to 2.3 eV where the measured activation energy is under 0.09, so a high one doesn't show that the real capture is slow."], "members": [{"member": "(+3/+2)", "note": "It lies on site 1 of Ga's 2 kinds (4 O at a mean 1.84 Å in the crystal) and site 1 of O's 3 kinds (3 Ga at a mean 1.91 Å in the crystal). +2 is never the stable charge. Its own record has further notes. In Be_Ga–C_O(+3), C has left its site. In Be_Ga–C_O(+2), C has left its site."}, {"member": "(0/-1)", "note": "It lies on site 1 of Ga's 2 kinds (4 O at a mean 1.84 Å in the crystal) and site 3 of O's 3 kinds (3 Ga at a mean 1.87 Å in the crystal). 0 is never the stable charge. Its own record has further notes. HSE06's, DD-r²SCAN's, HISS's and r²SCAN's rest on an extended curve."}, {"member": "(-1/-2)", "note": "It lies on site 1 of Ga's 2 kinds (4 O at a mean 1.84 Å in the crystal) and site 3 of O's 3 kinds (3 Ga at a mean 1.87 Å in the crystal). Its own record has further notes. HSE06's is not found, as the level stops moving."}]}]}